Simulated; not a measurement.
{"formula": "MoO3", "space_group": "Cmcm", "property": "Seebeck coefficient against doping and temperature", "of": {"carriers": "electrons"}, "method": {"name": "Boltzmann equation at a constant relaxation time, on HSE06's bands with spin–orbit coupling, as our own script fitted them to its levels and r²SCAN's", "program": "The DFT code and BoltzTraP2 26.3.1", "known_error": "In our only tests with gaps over 1 eV in r²SCAN, on three oxides and TiCoSb, whose gaps reach 2.2 eV, it fell short of all 14 measured coefficients, typically by a third."}, "notes": ["BoltzTraP2 interpolated the bands from 585 k-points that symmetry leaves distinct, and misses further points near the edges by about 1 meV.", "Each mass is that of one parabolic band with as many electrons and the same conductivity or Seebeck coefficient.", "The values without an axis are for grains of all orientations side by side.", "While one sign of carrier conducts, the coefficient depends on how the relaxation time changes with energy, and not on its length. The second set of values has scattering in proportion to the density of states, which in doped crystals missed measurements by more, nearly always falling short, and sometimes had the wrong sign.", "The highest power factor is sought among the dopings of 10¹⁷ to 10²¹ per cm³ that give the coefficient the carriers' own sign, and leave the Fermi level within 0.5 eV of the gap.", "Doping only moves the Fermi level in the static crystal's bands, which is crude at 10²¹ per cm³. Phonon drag and polarons are left out, and whether the crystal can be so doped or so heated isn't calculated.", "The remaining notes are on the crystal's structure and ground state.", "A crystal with this formula and space group has been made, but this one began from another, predicted structure, and needn't have the same arrangement of atoms.", "The gap in r²SCAN is typically 20 to 30% too narrow, by our tests."], "caution": "The crystal's structure or ground state is in some doubt; see the notes after the results.", "structure": {"cell": {"a": 5.577, "b": 5.627, "c": 7.285}, "sites": [["Mo", "4c", 0, 0.0843, 0.25], ["O", "4a", 0, 0, 0], ["O", "8g", 0.2414, 0.2761, 0.25]], "relaxed_in": "r²SCAN", "starting_structure": "a guess, made by putting other elements into another crystal's structure, and relaxing or resizing it with learned potentials"}, "values": {"net_doping_per_cm3": [1e+18, 1e+19, 1e+20, 1e+21], "seebeck_coefficient_microvolt_per_K": {"300 K": [-576, -383, -210, -54], "600 K": [-675, -477, -281, -98], "900 K": [-716, -518, -321, -130]}, "seebeck_coefficient_with_scattering_by_density_of_states_microvolt_per_K": {"300 K": [-431, -242, -116, -47], "600 K": [-596, -400, -223, -86], "900 K": [-670, -472, -282, -114]}, "seebeck_coefficient_by_axis_microvolt_per_K": {"a": {"300 K": [-583, -390, -216, -55], "600 K": [-679, -481, -285, -100], "900 K": [-719, -521, -323, -131]}, "b": {"300 K": [-587, -394, -218, -56], "600 K": [-681, -483, -286, -101], "900 K": [-721, -522, -325, -132]}, "c": {"300 K": [-572, -379, -207, -54], "600 K": [-672, -474, -279, -97], "900 K": [-714, -516, -319, -128]}}, "conductivity_over_relaxation_time_1e18_per_ohm_m_s": {"300 K": [0.05, 0.5, 4.9, 46], "600 K": [0.048, 0.48, 4.8, 46], "900 K": [0.046, 0.46, 4.6, 44]}, "conductivity_over_relaxation_time_by_axis_1e18_per_ohm_m_s": {"a": {"300 K": [0.023, 0.23, 2.3, 23], "600 K": [0.023, 0.23, 2.3, 23], "900 K": [0.023, 0.23, 2.3, 22]}, "b": {"300 K": [0.023, 0.23, 2.4, 24], "600 K": [0.024, 0.24, 2.4, 24], "900 K": [0.024, 0.24, 2.4, 23]}, "c": {"300 K": [0.1, 1.0, 10, 92], "600 K": [0.097, 0.97, 9.6, 90], "900 K": [0.093, 0.93, 9.2, 88]}}, "fermi_level_above_the_conduction_band_bottom_eV": {"300 K": [-0.08, -0.02, 0.05, 0.19], "600 K": [-0.25, -0.13, 0.0, 0.19], "900 K": [-0.44, -0.26, -0.07, 0.17]}, "conductivity_mass_in_electron_masses": {"300 K": [0.57, 0.57, 0.58, 0.61], "600 K": [0.59, 0.59, 0.59, 0.62], "900 K": [0.61, 0.61, 0.61, 0.63]}, "seebeck_mass_in_electron_masses": {"300 K": [1.9, 2.0, 2.3, 1.8], "600 K": [2.0, 2.0, 2.0, 1.8], "900 K": [1.9, 1.9, 1.9, 1.7]}, "highest_power_factor_over_relaxation_time_1e10_W_per_m_K2_s": {"300 K": 25, "600 K": 53, "900 K": 79}, "doping_at_that_power_factor_per_cm3": {"300 K": 2e+20, "600 K": 4e+20, "900 K": 6e+20}, "seebeck_coefficient_at_that_power_factor_microvolt_per_K": {"300 K": -149, "600 K": -162, "900 K": -166}, "gap_of_these_bands_eV": 2.73}, "ground_state": {"method": "r²SCAN", "program": "dft", "energy_above_hull_meV_per_atom": 5, "magnetic_order": "none"}, "notes_on_the_results": {"notes": ["The bands are r²SCAN's, corrected by a fit to HSE06's own levels at 50 k-points. Near the edges the fit misses a point that is left out of it by about 1 meV, on average.", "The bands have a gap of 2.73 eV, against a gap of 1.85 eV in r²SCAN with spin–orbit coupling.", "Within 0.3 eV of their bottom, the conduction bands have minima at Γ (one valley) and at Γ (one valley, 0.15 eV higher).", "The remaining notes are on the crystal's structure and ground state.", "The crystal lies 5 meV per atom above another structure of this formula, one built by analogy with a form of WO₃, in space group P-1."]}, "run_times": {"this_property": ["r²SCAN+SOC single point with band energies, 5 runs (8 atoms, 72 k-points): from 7 s (bands at 80 k-points) to 10 s (bands at 126 k-points) on 16 vCPUs (AMD EPYC), summing to 43 s.", "r²SCAN+SOC single point with band energies (8 atoms, 72 k-points, bands at 18 k-points): 20 s on 4 vCPUs (Intel Xeon).", "Gaussian-process model of a hybrid's correction to the bands, 3 runs: 2 s each on 4 vCPUs (AMD EPYC), summing to 6 s.", "HSE06+SOC single point with band energies, 2 runs (8 atoms, 75 k-points, light settings): 26 s (bands at 14 k-points) and 1.7 min (bands at 18 k-points) on 16 vCPUs.", "BoltzTraP2, band interpolation and Boltzmann transport (8 atoms, 9 bands, 585 irreducible k-points): 12 s on 4 vCPUs (AMD EPYC).", "BoltzTraP2, band interpolation and search for valleys (8 atoms, 9 bands, 585 irreducible k-points): 7 s on 4 vCPUs (AMD EPYC).", "Together these used 49 vCPU-minutes."]}}